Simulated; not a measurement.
{"formula": "Rb4SnSiS6", "space_group": "Cm", "property": "refractive index and optical absorption", "method": {"name": "r²SCAN+rVV10 by independent particles, moved to HSE06's gap, without excitons, local fields, phonons or spin–orbit coupling", "program": "dft", "known_error": "In our tests on 54 crystals with direct gaps over 1.2 eV, it missed the refractive index measured below the gap by 3% on average, while Abbe numbers were about a quarter too high, and absorption near the edge was often only half the measured."}, "notes": ["The onsets share the error of HSE06's gap. In our tests on 150 semiconductors to which it gave 1 to 4 eV, HSE06 missed the measured gap by 0.3 eV on average, and was up to about 1 eV too narrow in ionic ones.", "The remaining notes are on the crystal's structure and ground state.", "The gap in r²SCAN+rVV10 is typically 20 to 30% too narrow, by our tests."], "structure": {"cell": {"a": 13.511, "b": 6.888, "c": 9.667, "beta": 124.96}, "sites": [["Rb", "2a", 0, 0, 0], ["Rb", "2a", 0.1645, 0, 0.729], ["Rb", "2a", 0.3907, 0, 0.5476], ["Rb", "2a", 0.77, 0, 0.1758], ["Sn", "2a", 0.6974, 0, 0.5484], ["Si", "2a", 0.4544, 0, 0.1757], ["S", "2a", 0.2855, 0, 0.135], ["S", "2a", 0.4619, 0, 0.9668], ["S", "2a", 0.6924, 0, 0.7853], ["S", "2a", 0.8842, 0, 0.5864], ["S", "4b", 0.0605, 0.253, 0.3433]], "relaxed_in": "r²SCAN+rVV10", "starting_structure": "a calculated one from the Open Quantum Materials Database"}, "values": {"refractive_index_at_long_wavelengths": 1.93, "electronic_permittivity": 3.73, "refractive_index_at_589_nm": 1.99, "refractive_index_at_589_nm_by_polarisation": {"along b": 1.91, "at 55° from a": 2.03, "at 21° from c": 2.04}, "birefringence_at_long_wavelengths": 0.109, "birefringence_at_589_nm": 0.13, "abbe_number": 20, "onset_of_direct_absorption_at_1_per_μm_eV": 3.73, "onset_above_band_gap_eV": 0.27, "onset_of_direct_absorption_at_10_per_μm_eV": 4.45, "direct_absorption_at_589_nm_per_μm": 0, "efficiency_of_an_ideal_solar_cell_0.5_μm_thick_by_direct_absorption_percent": 0.5}, "ground_state": {"method": "r²SCAN+rVV10", "program": "dft", "energy_above_hull_meV_per_atom": 7, "magnetic_order": "none"}, "notes_on_the_results": {"notes": ["Every transition is moved up by 0.70 eV, which makes the least direct gap 3.46 eV, as in HSE06. That is also its band gap.", "The transition across r²SCAN+rVV10's least direct gap, at Γ, is forbidden or nearly so: its Kane energy 2|p|²/m is under 0.01 eV. The first transition at that point whose mean Kane energy is 1 eV or more lies 1.30 eV higher.", "Some polarisation reaches 1 per μm at 3.66 eV, and at 3.91 eV all of them do, a spread of 0.25 eV. The first polarisation lies along a and the last at 46° from c, 78° apart.", "Up to 10 eV, the mean ε₂, smoothed by 0.1 eV, has peaks of 2.6 at 5.2 eV, 5.2 at 6.3 eV, 6.1 at 7.3 eV and 7.0 at 8.4 eV.", "The remaining notes are on the crystal's structure and ground state.", "The crystal's relaxation began in space group P1 with 12 atoms in the primitive cell, and ended within 0.03 Å of the higher symmetry of space group Cm."]}, "run_times": {"this_property": ["HSE06 single point with band energies (12 atoms, 36 k-points, bands at 8 k-points): 61 s on 32 vCPUs (Intel Xeon).", "r²SCAN+rVV10 single point with independent-particle optics (12 atoms, 48 k-points, 110 bands, k·p interpolation between the k-points): 52 s on 16 vCPUs (Intel Xeon).", "r²SCAN+rVV10 single point with independent-particle optics (12 atoms, 48 k-points, 1 k-point for the optics, 28 empty bands): 49 s on 16 vCPUs (Intel Xeon).", "Together these used 59 vCPU-minutes."]}}